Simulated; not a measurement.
{"formula": "Ti2WPd", "space_group": "P4/mmm", "property": "plasma frequency and Fermi velocity", "method": {"name": "r²SCAN", "program": "The DFT code and BoltzTraP2 26.3.1", "known_error": "In our tests on 28 metals, its plasma frequencies missed the measured ones by 13% in the median and were mostly too high, most of all in the magnets Fe and FeSn, at 1.7 and 2.6 times the measured."}, "notes": ["BoltzTraP2 interpolated the bands from 756 irreducible k-points. The sums over the Fermi surface are at 300 K, without spin–orbit coupling. The plasma frequency is Drude's, unscreened. All electrons are taken to have one mean free path λ, which isn't calculated. Correlations that make electrons heavier are left out."], "structure": {"cell": {"a": 4.423, "c": 3.177}, "sites": [["Ti", "2e", 0, 0.5, 0.5], ["W", "1a", 0, 0, 0], ["Pd", "1c", 0.5, 0.5, 0]], "relaxed_in": "r²SCAN", "starting_structure": "a calculated one from the Alexandria database"}, "values": {"plasma_frequency_eV": 4.93, "rms_fermi_velocity_1e5_m_per_s": 4.92, "resistivity_times_mean_free_path_1e-16_ohm_m2": 10.5, "lowest_plasma_frequency_eV": 4.28, "highest_plasma_frequency_eV": 6.02, "resistivity_times_mean_free_path_along_best_axis_1e-16_ohm_m2": 7.54, "resistivity_times_mean_free_path_along_worst_axis_1e-16_ohm_m2": 13.0}, "ground_state": {"method": "r²SCAN", "program": "dft", "energy_above_hull_meV_per_atom": 66, "magnetic_order": "none"}, "notes_on_the_results": {"notes": ["The plasma frequency is 4.28 eV in the ab plane and 6.02 along c, with a root mean square of 4.93. On their own k-mesh, these sums have 0.60 states per eV and atom at the Fermi level.", "The resistivity times λ is 13.0 × 10⁻¹⁶ Ω m² in the ab plane and 7.54 along c, with a harmonic mean of 10.5.", "The remaining notes are on the crystal's structure and ground state.", "The crystal lies 66 meV per atom above another structure of this formula, one from OQMD in space group P4/mmm too but with its atoms arranged differently."]}, "run_times": {"this_property": ["r²SCAN single point with band energies, 5 runs (4 atoms, 686 k-points): from 7 s (bands at 125 k-points) to 17 s (bands at 756 k-points) on 4 vCPUs, summing to 57 s.", "BoltzTraP2, band interpolation and Boltzmann transport, 3 runs (4 atoms, 5 bands): from 5 s (125 irreducible k-points) to 9 s (756 irreducible k-points) on 4 vCPUs (Intel Xeon), summing to 20 s.", "Together these used 5.1 vCPU-minutes."]}}